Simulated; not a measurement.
{"series": "Fluorite oxides with 2 N on anion sites and 1 anion vacancy, in a cell of 32 formula units, as a (111) film at -2% strain", "what_changes": "the host", "about": "These values are gathered from the members' own records, and the series may have further members that aren't given here. A pair of members is compared in the methods that have both. The methods disagree on it if two put it in opposite orders, each by more than any stated margin, and it's otherwise too close to tell if one is within that margin. Signs are counted likewise. A percentage is null where the mean size is within the margin. Agreement between methods doesn't show that they're right.", "quantities": [{"quantity": "the monoclinic (P2₁/c) phase's energy over that of the polar phase in the film's named orientation, in meV per formula unit"}, {"quantity": "the tetragonal (P4₂/nmc) phase's energy over that of the polar phase in the film's named orientation, in meV per formula unit"}, {"quantity": "the best-oriented polar phase's energy over that of the polar phase in the film's named orientation, in meV per formula unit"}, {"quantity": "the polar phase's gap, in eV", "methods_and_checks": ["DFT, from structures that the learned potential PET-MAD proposed. Each semilocal functional has its own relaxations, and any other method is a single point on those of r²SCAN+rVV10. A film is a bulk cell, strained from its own composition's stress-free polar phase. The gap counts a defect's level. The nearest checks against measurements follow. The HSE06 gap, against a film of Hf0.5Zr0.5O2: 6% too high on 1 value (mark 10%). This met our marks."], "members": [{"member": "Hf0.5Zr0.5O2", "r²SCAN+rVV10": 3.71, "r²SCAN": 3.76, "PBEsol": 3.34, "LDA": 3.31, "HSE06": 4.69}, {"member": "HfO2", "r²SCAN+rVV10": 3.86, "r²SCAN": 3.92, "PBEsol": 3.46, "LDA": 3.44, "HSE06": 4.85}, {"member": "ZrO2", "r²SCAN+rVV10": 3.75, "r²SCAN": 3.8, "PBEsol": 3.35, "LDA": 3.33, "HSE06": 4.75}], "agreement": {"margin": 0.03, "all methods": {"on_each_member's_sign": {"agree": 3, "disagree": 0}, "on_each_pair's_order": {"agree": 2, "disagree": 0, "too_close_to_tell": 1}}, "r²SCAN against r²SCAN+rVV10": {"on_each_member's_sign": {"agree": 3, "disagree": 0}, "on_each_pair's_order": {"agree": 3, "disagree": 0}, "mean_difference": 0.0533, "mean_absolute_difference_as_percent_of_the_mean_size": 1.4, "mean_absolute_difference_in_changes_between_members_as_percent_of_their_mean_size": 6.7}, "PBEsol against r²SCAN+rVV10": {"on_each_member's_sign": {"agree": 3, "disagree": 0}, "on_each_pair's_order": {"agree": 2, "disagree": 0, "too_close_to_tell": 1}, "mean_difference": -0.39, "mean_absolute_difference_as_percent_of_the_mean_size": 10.3, "mean_absolute_difference_in_changes_between_members_as_percent_of_their_mean_size": 20.0}, "LDA against r²SCAN+rVV10": {"on_each_member's_sign": {"agree": 3, "disagree": 0}, "on_each_pair's_order": {"agree": 2, "disagree": 0, "too_close_to_tell": 1}, "mean_difference": -0.413, "mean_absolute_difference_in_changes_between_members_as_percent_of_their_mean_size": 13.3}, "HSE06 against r²SCAN+rVV10": {"on_each_member's_sign": {"agree": 3, "disagree": 0}, "on_each_pair's_order": {"agree": 3, "disagree": 0}, "mean_difference": 0.99, "mean_absolute_difference_as_percent_of_the_mean_size": 26.2, "mean_absolute_difference_in_changes_between_members_as_percent_of_their_mean_size": 13.3}}}, {"quantity": "the barrier to uniform reversal by the tetragonal structure, in meV per formula unit"}, {"quantity": "the barrier to uniform reversal across the cation planes, in meV per formula unit"}, {"quantity": "the barrier on the lowest free path found, in meV per formula unit"}, {"quantity": "the polarisation that reverses by the tetragonal structure, in μC/cm²", "methods_and_checks": ["DFT, from structures that the learned potential PET-MAD proposed. Each semilocal functional has its own relaxations, and any other method is a single point on those of r²SCAN+rVV10. A film is a bulk cell, strained from its own composition's stress-free polar phase. The nearest checks against measurements follow, for r²SCAN+rVV10. The polarisation by the tetragonal route, against spontaneous ones inferred from Y-doped HfO2 films: 12% off on 3 values (mark 20%). This met our marks. That polarisation, against √3 times the remanent one of (111) HfO2 films with Ce, Y or Zr: 2.1 times as large on 5 values (mark 20%); the changes are 46% off; 2 of 2 go the right way. This missed our marks. A remanent value counts only the part of a film that is polar and switches."], "members": [{"member": "Hf0.5Zr0.5O2", "r²SCAN+rVV10": 51.9, "r²SCAN": 50.5, "PBEsol": 52.7, "LDA": 54.1}, {"member": "HfO2", "r²SCAN+rVV10": 52.6, "r²SCAN": 51.2, "PBEsol": 53.2, "LDA": 55.2}, {"member": "ZrO2", "r²SCAN+rVV10": 51.6, "r²SCAN": 50.0, "PBEsol": 52.3, "LDA": 53.3}], "agreement": {"margin": 0.3, "all methods": {"on_each_member's_sign": {"agree": 3, "disagree": 0}, "on_each_pair's_order": {"agree": 2, "disagree": 0, "too_close_to_tell": 1}}, "r²SCAN against r²SCAN+rVV10": {"on_each_member's_sign": {"agree": 3, "disagree": 0}, "on_each_pair's_order": {"agree": 2, "disagree": 0, "too_close_to_tell": 1}, "mean_difference": -1.47, "mean_absolute_difference_as_percent_of_the_mean_size": 2.8, "mean_absolute_difference_in_changes_between_members_as_percent_of_their_mean_size": 20.0}, "PBEsol against r²SCAN+rVV10": {"on_each_member's_sign": {"agree": 3, "disagree": 0}, "on_each_pair's_order": {"agree": 2, "disagree": 0, "too_close_to_tell": 1}, "mean_difference": 0.7, "mean_absolute_difference_as_percent_of_the_mean_size": 1.3, "mean_absolute_difference_in_changes_between_members_as_percent_of_their_mean_size": 20.0}, "LDA against r²SCAN+rVV10": {"on_each_member's_sign": {"agree": 3, "disagree": 0}, "on_each_pair's_order": {"agree": 2, "disagree": 0, "too_close_to_tell": 1}, "mean_difference": 2.17, "mean_absolute_difference_as_percent_of_the_mean_size": 4.2, "mean_absolute_difference_in_changes_between_members_as_percent_of_their_mean_size": 90.0}}}, {"quantity": "the polarisation that reverses across the cation planes, in μC/cm²", "methods_and_checks": ["DFT, from structures that the learned potential PET-MAD proposed. Each semilocal functional has its own relaxations, and any other method is a single point on those of r²SCAN+rVV10. A film is a bulk cell, strained from its own composition's stress-free polar phase. The nearest checks against measurements follow, for r²SCAN+rVV10. The polarisation by the tetragonal route, against spontaneous ones inferred from Y-doped HfO2 films: 12% off on 3 values (mark 20%). This met our marks. That polarisation, against √3 times the remanent one of (111) HfO2 films with Ce, Y or Zr: 2.1 times as large on 5 values (mark 20%); the changes are 46% off; 2 of 2 go the right way. This missed our marks. A remanent value counts only the part of a film that is polar and switches."], "members": [{"member": "Hf0.5Zr0.5O2", "r²SCAN+rVV10": 66.4, "r²SCAN": 67.2, "PBEsol": 66.1, "LDA": 66.4}, {"member": "HfO2", "r²SCAN+rVV10": 66.5, "r²SCAN": 67.4, "PBEsol": 66.2, "LDA": 66.2}, {"member": "ZrO2", "r²SCAN+rVV10": 66.8, "r²SCAN": 67.8, "PBEsol": 66.7, "LDA": 67.9}], "agreement": {"margin": 0.3, "all methods": {"on_each_member's_sign": {"agree": 3, "disagree": 0}, "on_each_pair's_order": {"agree": 1, "disagree": 0, "too_close_to_tell": 2}}, "r²SCAN against r²SCAN+rVV10": {"on_each_member's_sign": {"agree": 3, "disagree": 0}, "on_each_pair's_order": {"agree": 1, "disagree": 0, "too_close_to_tell": 2}, "mean_difference": 0.9, "mean_absolute_difference_as_percent_of_the_mean_size": 1.4, "mean_absolute_difference_in_changes_between_members_as_percent_of_their_mean_size": null}, "PBEsol against r²SCAN+rVV10": {"on_each_member's_sign": {"agree": 3, "disagree": 0}, "on_each_pair's_order": {"agree": 1, "disagree": 0, "too_close_to_tell": 2}, "mean_difference": -0.233, "mean_absolute_difference_as_percent_of_the_mean_size": 0.4, "mean_absolute_difference_in_changes_between_members_as_percent_of_their_mean_size": null}, "LDA against r²SCAN+rVV10": {"on_each_member's_sign": {"agree": 3, "disagree": 0}, "on_each_pair's_order": {"agree": 1, "disagree": 0, "too_close_to_tell": 2}, "mean_difference": 0.267, "mean_absolute_difference_as_percent_of_the_mean_size": 0.7, "mean_absolute_difference_in_changes_between_members_as_percent_of_their_mean_size": null}}}]}